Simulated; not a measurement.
{"formula": "TiNb5", "space_group": "Cmmm", "property": "plasma frequency and Fermi velocity", "method": {"name": "r²SCAN", "program": "The DFT code and BoltzTraP2 26.3.1", "known_error": "In our tests on 28 metals, its plasma frequencies missed the measured ones by 13% in the median and were mostly too high, most of all in the magnets Fe and FeSn, at 1.7 and 2.6 times the measured."}, "notes": ["BoltzTraP2 interpolated the bands from 2213 irreducible k-points. The sums over the Fermi surface are at 300 K, without spin–orbit coupling. The plasma frequency is Drude's, unscreened. All electrons are taken to have one mean free path λ, which isn't calculated. Correlations that make electrons heavier are left out."], "caution": "The crystal's structure or ground state is in some doubt; see the notes after the results.", "values": {"plasma_frequency_eV": 6.22, "rms_fermi_velocity_1e5_m_per_s": 4.02, "resistivity_times_mean_free_path_1e-16_ohm_m2": 5.53, "lowest_plasma_frequency_eV": 5.39, "highest_plasma_frequency_eV": 6.7, "resistivity_times_mean_free_path_along_best_axis_1e-16_ohm_m2": 4.66, "resistivity_times_mean_free_path_along_worst_axis_1e-16_ohm_m2": 7.42}, "structure": {"cell": {"a": 4.651, "b": 9.823, "c": 4.691}, "sites": [["Ti", "2a", 0, 0, 0], ["Nb", "2c", 0.5, 0, 0.5], ["Nb", "4i", 0, 0.3279, 0], ["Nb", "4j", 0, 0.1665, 0.5]], "relaxed_in": "r²SCAN", "starting_structure": "a calculated one from the Alexandria database"}, "ground_state": {"method": "r²SCAN", "program": "dft", "energy_above_hull_meV_per_atom": 26, "magnetic_order": "none"}, "notes_on_the_results": {"notes": ["The plasma frequency is 6.70 eV along c, 6.49 along a and 5.39 along b, with a root mean square of 6.22. On their own k-mesh, these sums have 1.63 states per eV and atom at the Fermi level.", "The resistivity times λ is 4.66 × 10⁻¹⁶ Ω m² along c, 5.17 along a and 7.42 along b, with a harmonic mean of 5.53.", "The remaining notes are on the crystal's structure and ground state.", "Another structure of this formula, one from Alexandria in space group Cmmm too but with its atoms arranged differently, lies 5 meV per atom below the crystal."]}, "run_times": {"this_property": ["r²SCAN single point with band energies (6 atoms, 400 k-points, bands at 125 k-points): 7 s on 4 vCPUs (AMD EPYC).", "r²SCAN single point with band energies, 7 runs (6 atoms, 400 k-points): from 7 s to 12 s (both of those: bands at 320 k-points) on 16 vCPUs, summing to 59 s.", "BoltzTraP2, band interpolation and Boltzmann transport, 4 runs (6 atoms, 8 bands): from 7 s (125 irreducible k-points) to 34 s (2,213 irreducible k-points) on 4 vCPUs (AMD EPYC), summing to 61 s.", "Together these used 20 vCPU-minutes."]}}